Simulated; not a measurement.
{"formula": "SnAs2Se4", "space_group": "Cmcm", "property": "electric field gradients and quadrupole couplings", "method": {"name": "r²SCAN", "program": "dft", "known_error": "In our tests on 74 crystals, 83 quadrupole couplings of various elements lay typically 10% from the measured ones, and within 25% four times in five, though small ones can be far off."}, "notes": ["The gradients are for atoms at rest. Vzz is the tensor's principal value of largest size. A coupling is the size of eQVzz/h, for the isotope's tabulated quadrupole moment Q (Stone, IAEA, INDC(NDS)-0833, 2021). A site's number counts its element's sites in the structure's order.", "Spin–orbit coupling is left out, which can move the gradients at and beside Sn. In our tests it moved some heavy elements' by next to nothing, and Bi's in Bi₂Se₃ by over half."], "caution": "The crystal's structure or ground state is in some doubt; see the notes after the results.", "structure": {"cell": {"a": 3.886, "b": 12.966, "c": 13.737}, "sites": [["Sn", "4c", 0, 0.067, 0.25], ["As", "8f", 0, 0.3564, 0.0534], ["Se", "4a", 0, 0, 0], ["Se", "4c", 0, 0.4234, 0.25], ["Se", "8f", 0, 0.2691, 0.6122]], "relaxed_in": "r²SCAN", "starting_structure": "a calculated one from the Alexandria database"}, "values": {"sites": {"Sn": {"Vzz_1e21_V_per_m2": 24.6, "asymmetry": 0.45}, "As": {"Vzz_1e21_V_per_m2": -2.8, "asymmetry": 0.17, "Vzz_axis": "at 27° to its shortest bond (to Se)", "isotope": "75As", "quadrupole_coupling_size_MHz": 21.1, "highest_NQR_line_MHz": 10.6}, "Se1": {"Vzz_1e21_V_per_m2": -24.7, "asymmetry": 0.15}, "Se2": {"Vzz_1e21_V_per_m2": 2.28, "asymmetry": 0.36}, "Se3": {"Vzz_1e21_V_per_m2": -3.65, "asymmetry": 0.28}}}, "ground_state": {"method": "r²SCAN", "program": "dft", "energy_above_hull_meV_per_atom": 108, "magnetic_order": "none"}, "notes_on_the_results": {"notes": ["By Löwdin's projections, As's p orbital along the axis of Vzz holds 0.92 electrons, and the two across it 0.90 each on average. These counts move charge from anions to cations, so they compare only between sites with like neighbours, and to about 0.03 electron. In our tests an imbalance of under 0.2 electron followed the gradient poorly.", "The remaining notes are on the crystal's structure and ground state.", "In r²SCAN, a gap as narrow as this crystal's is often half the real one, or less."]}, "run_times": {"this_property": ["r²SCAN single point with electric field gradients, 2 runs (14 atoms): 15 s (324 k-points) and 18 s (576 k-points) on 16 vCPUs (AMD EPYC).", "r²SCAN single point (14 atoms, 324 k-points): 23 s on 16 vCPUs (AMD EPYC).", "Together these used 15 vCPU-minutes."]}}